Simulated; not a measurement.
{"formula": "Ta2Ru3Sn", "space_group": "Pmmm", "property": "orbital make-up of the electronic states", "method": {"name": "r²SCAN, with Löwdin's projections of the states", "program": "our DFT code", "known_error": "In our tests on 61 crystals, our DFT code and VASP agreed within 0.05 eV on a centre and 1 point on a share nine times in ten, but another choice of orbitals often changes a share by 10 to 60% of itself, and typically moves a centre by 0.1 eV, or by 0.3 for an early metal's d and 0.7 for a metal's p."}, "notes": ["Our DFT code projects the states on free atoms' orbitals, made orthogonal by Löwdin's method, and our own script averages over energy, so counts and shares are approximate.", "A shell's centre is the mean energy of the middle 80% of its filled states, over all its element's atoms, and its marks are the means around their 10% and 90% points. Its count includes its share of the bonds, so a formally empty shell has one too.", "Energies are from the Fermi level, and states are counted down to −12 eV, or −17 for Ta 5d, Sn 5s and Sn 5p. A shell may have gaps between its marks, so its centre is a mean and needn't be a level. Weight in a distant band can pull a mark far out, and the centre too.", "Densities of states are of both spins, and are converged to about 5%, except beside narrow peaks and in dips. Those at the Fermi level are averaged over about 0.1 eV, so beside a steep edge they take in its tail.", "The rest of the states lies in shells that aren't named, such as most elements' outer s, or in no orbital, as between the atoms. Most metals' empty p shells aren't projected on, so their neighbours' counts and shares take in part of that weight.", "These states are calculated without spin–orbit coupling, which would split Sn 5p and Ta 5d."], "values": {"filled_shells": {"Ta 5d": {"electrons_per_atom": 3.7, "centre_eV": -3.51, "lower_mark_eV": -5.5, "upper_mark_eV": -1.0}, "Ru 4d": {"electrons_per_atom": 7.4, "centre_eV": -3.17, "lower_mark_eV": -5.3, "upper_mark_eV": -1.3}, "Sn 5s": {"electrons_per_atom": 1.2, "centre_eV": -9.19, "lower_mark_eV": -11.3, "upper_mark_eV": -4.0}, "Sn 5p": {"electrons_per_atom": 2.6, "centre_eV": -4.8, "lower_mark_eV": -8.1, "upper_mark_eV": -1.8}}, "states_at_the_fermi_level_per_eV_per_atom": 0.65, "mean_states_per_eV_per_atom_in_ranges_from_the_fermi_level": {"−1.5 to 0 eV": 0.45, "−0.3 to 0 eV": 0.64, "0 to 0.3 eV": 0.68, "0 to 1.5 eV": 0.95}, "shares_at_the_fermi_level_percent": {"Ru 4d": 49, "Ta 5d": 38, "Sn 5p": 4, "Sn 5s": 1, "the rest": 8}, "states_at_the_fermi_level_per_eV_per_atom_of_its_element": {"Ta 5d": 0.75, "Ru 4d": 0.64, "Sn 5s": 0.042, "Sn 5p": 0.15}}, "structure": {"cell": {"a": 3.05, "b": 3.422, "c": 9.184}, "sites": [["Ta", "2q", 0, 0, 0.1671], ["Ru", "1f", 0.5, 0.5, 0], ["Ru", "2t", 0.5, 0.5, 0.3272], ["Sn", "1c", 0, 0, 0.5]], "relaxed_in": "r²SCAN", "starting_structure": "a calculated one from the Alexandria database"}, "ground_state": {"method": "r²SCAN", "program": "our DFT code", "energy_above_hull_meV_per_atom": 95, "magnetic_order": "none"}, "notes_on_the_results": {"notes": ["Within 1.5 eV of the Fermi level the density of states, per eV and atom and averaged over about 0.1 eV, is highest (1.31) at +0.95 eV. Within 1.5 eV of the Fermi level it is lowest (0.21) at −0.95 eV.", "The remaining notes are on the crystal's structure and ground state.", "The crystal's relaxation began in space group P4/mmm with 6 atoms in the primitive cell, and didn't keep that symmetry."]}, "run_times": {"this_property": ["Our DFT code, r²SCAN single point with density of states (6 atoms, 480 k-points, 2,793-point k-mesh for the density of states): 62 s on 4 vCPUs (Intel Xeon)."]}}